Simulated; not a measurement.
{"material": "amorphous La₂₉Hf₂₆Al₂₄Zr₂₁ oxynitride with 6% N", "family": "amorphous high-κ oxides", "design": {"base": "Hf", "second": "Al", "second_percent": 24, "third": "La", "third_percent": 29, "fourth": "Zr", "fourth_percent": 21, "nitrogen": 6}, "nominal_atomic_percent": {"Al": 8.94, "Hf": 9.69, "La": 10.8, "N": 3.76, "O": 58.98, "Zr": 7.82}, "method": "One cell of this glass, which learned potentials quenched from the melt and DFT then relaxed. One cell's values scatter about the glass's. Springs kept the hot anions from pairing. So fast a quench leaves more disorder than a real glass has, and the composition may really crystallise or unmix. VASP then calculated the cells in r²SCAN+rVV10 at one k-point, without spin. A cell counts as relaxed if no force is over 0.15 eV/Å. A learned potential proposes how the ions follow a strain or a field, and directions in which it slides are pinned. That can leave one cell's modulus a fifth too high. The moduli are Voigt's averages, an upper bound. Neighbours are counted within 1.32 times the cation's usual distance to its three nearest anions, and their means are over the cations. The mean bond length averages each kind of bond's median. The formation energy is from the elements' crystals and molecules, whose runs had their own cutoff and k-meshes, with no correction. The electrons' responses are plain r²SCAN's. The spectrum is of independent electrons on a finer mesh, with the empty bands raised by HSE06's shift. Tauc's line is fitted where α is 30,000 to 200,000 per cm, and no gap is given where it ends well below the cells' lowest transitions. The index is at 633 nm, from ε∞ in a finite field, with that spectrum's dispersion.", "check_against_measurements": {"summary": "Against measurements on dense films and bulk glasses of oxides and oxynitrides, this method's mean error, and its root-mean-square error in a change, were: density 1% low and 5% (45 cases); Young's modulus 18% low and 21% (29 cases); index 1% high and 3% (34 cases); dielectric constant κ 3% low and 37% (76 cases); Tauc gap 13% low and 23% (31 cases, and 1 with no value). Over amorphous materials of all sorts, they were 1% high and 2% for 50 bond lengths, and 1% high and 13% for 53 coordination numbers. No formation energy or thermal conductivity was compared.", "properties": {"density": {"bar": "met", "least_change_taken_as_resolved": "12%"}, "Young's modulus": {"bar": "missed, with an error in a change of 21% (23% among films), against a bar of 11% and 64% for predicting no change", "least_change_taken_as_resolved": "26%"}, "refractive index": {"bar": "missed, with an error in a change of 4.1% among films, against a bar of 3.5% and 19% for predicting no change", "least_change_taken_as_resolved": "7%"}, "dielectric constant κ": {"bar": "missed, with an error in a change of 37% (45% among films), against a bar of 15% and 90% for predicting no change", "least_change_taken_as_resolved": "57%"}, "Tauc gap": {"bar": "missed, with an error in a change of 23%, against a bar of 9% and 39% for predicting no change", "least_change_taken_as_resolved": "26%"}, "mean bond length": {"bar": "missed, with an error in a change of 2.7% among films, against a bar of 2% and 22% for predicting no change", "least_change_taken_as_resolved": "4%"}, "mean coordination number": {"bar": "missed, with an error in a change of 13% (15% among films), against a bar of 10% and 69% for predicting no change", "least_change_taken_as_resolved": "17%"}}}, "atoms_in_the_cell": {"Al": 9, "Hf": 9, "La": 10, "N": 3, "O": 58, "Zr": 8}, "density_g_per_cm3": 6.294, "youngs_modulus_gpa": 97.81, "mean_coordination": 6.083, "mean_bond_length_angstrom": 2.2, "formation_energy_ev_per_atom": -3.513, "bulk_modulus_gpa": 89.85, "shear_modulus_gpa": 37.089, "failures": [], "structure_from_the_learned_potential": {"cubic_cell_side_angstrom": 10.927, "positions_angstrom": {"Al": [[5.59, 6.666, 6.736], [2.78, 6.481, 9.406], [8.698, 0.28, 9.911], [2.765, 6.355, 1.216], [3.783, 6.261, 4.073], [9.445, 0.711, 3.937], [4.767, 9.699, 6.947], [8.018, 7.309, 1.835], [8.759, 3.3, 9.265]], "Hf": [[7.399, 10.427, 1.583], [4.199, 3.023, 2.569], [0.461, 1.162, 8.956], [6.129, 0.983, 4.057], [10.91, 2.778, 2.657], [9.62, 3.103, 6.327], [2.651, 10.099, 9.383], [10.186, 10.13, 6.82], [0.683, 5.065, 8.232]], "La": [[6.561, 4.551, 4.965], [5.959, 5.34, 10.426], [0.156, 8.718, 3.089], [1.878, 7.845, 6.586], [7.603, 8.509, 4.838], [6.711, 8.751, 9.573], [4.962, 1.227, 10.491], [4.228, 9.241, 2.165], [2.25, 0.586, 5.12], [10.859, 8.025, 10.394]], "N": [[10.869, 7.017, 8.076], [0.644, 2.325, 0.827], [2.678, 5.636, 7.766]], "O": [[9.96, 7.274, 4.482], [10.754, 0.477, 2.761], [7.28, 6.584, 6.215], [7.756, 3.801, 10.582], [5.537, 3.644, 1.038], [7.718, 1.137, 0.323], [6.811, 7.204, 0.621], [2.806, 4.576, 1.506], [5.414, 4.988, 7.264], [8.784, 8.641, 6.993], [9.696, 6.769, 1.657], [3.962, 4.484, 4.076], [3.898, 3.765, 9.749], [7.741, 6.691, 9.039], [10.069, 2.217, 4.56], [2.233, 10.315, 2.884], [3.903, 6.613, 10.726], [9.626, 1.844, 9.721], [0.798, 10.35, 10.641], [3.382, 9.598, 5.933], [6.179, 9.935, 3.376], [9.905, 10.441, 8.798], [4.481, 10.356, 8.589], [8.586, 9.676, 10.922], [3.339, 10.344, 0.358], [4.22, 1.464, 4.062], [7.129, 2.097, 5.48], [5.969, 10.664, 6.046], [0.61, 9.532, 5.397], [5.729, 1.146, 1.899], [2.255, 8.147, 9.159], [1.017, 3.193, 8.955], [9.041, 3.679, 2.345], [5.129, 2.163, 8.041], [8.989, 10.553, 5.199], [8.453, 8.92, 2.571], [3.831, 6.968, 2.516], [9.547, 4.553, 8.243], [1.435, 5.549, 10.213], [8.022, 1.015, 2.962], [8.856, 4.632, 5.251], [7.235, 0.135, 8.857], [5.858, 9.844, 0.477], [7.547, 6.312, 3.271], [8.093, 2.685, 7.727], [10.6, 1.347, 7.007], [5.303, 8.128, 7.585], [2.789, 2.917, 6.243], [5.002, 6.873, 5.109], [3.253, 1.979, 1.11], [2.427, 1.256, 9.691], [2.185, 6.298, 4.798], [0.395, 4.634, 3.432], [0.407, 4.233, 6.318], [1.356, 10.479, 7.829], [1.879, 2.57, 3.588], [1.489, 7.623, 1.287], [6.212, 3.072, 3.316]], "Zr": [[1.678, 0.52, 1.213], [9.535, 5.613, 3.463], [6.658, 1.278, 7.301], [8.906, 6.615, 7.512], [1.903, 4.204, 4.868], [2.107, 3.437, 10.821], [7.377, 2.76, 1.532], [3.816, 3.812, 7.742]]}}, "structure_relaxed_by_dft": {"cubic_cell_side_angstrom": 10.922, "positions_angstrom": {"Al": [[5.578, 6.658, 6.743], [2.783, 6.479, 9.399], [8.703, 0.297, 9.919], [2.764, 6.336, 1.221], [3.777, 6.264, 4.074], [9.441, 0.717, 3.94], [4.771, 9.694, 6.955], [8.014, 7.307, 1.842], [8.756, 3.309, 9.257]], "Hf": [[7.395, 10.426, 1.58], [4.177, 3.034, 2.562], [0.458, 1.165, 8.94], [6.119, 0.985, 4.04], [10.899, 2.787, 2.654], [9.623, 3.102, 6.33], [2.64, 10.093, 9.38], [10.18, 10.121, 6.827], [0.686, 5.064, 8.237]], "La": [[6.547, 4.552, 4.953], [5.959, 5.333, 10.416], [0.158, 8.701, 3.097], [1.881, 7.85, 6.586], [7.579, 8.525, 4.848], [6.751, 8.756, 9.549], [4.969, 1.225, 10.468], [4.232, 9.215, 2.121], [2.235, 0.58, 5.105], [10.848, 7.998, 10.4]], "N": [[10.867, 7.028, 8.073], [0.642, 2.309, 0.823], [2.685, 5.633, 7.756]], "O": [[9.941, 7.269, 4.527], [10.755, 0.478, 2.763], [7.262, 6.589, 6.208], [7.745, 3.794, 10.573], [5.527, 3.646, 1.034], [7.74, 1.137, 0.332], [6.817, 7.21, 0.614], [2.796, 4.562, 1.515], [5.422, 4.983, 7.283], [8.749, 8.651, 7.023], [9.698, 6.767, 1.675], [3.957, 4.489, 4.084], [3.9, 3.735, 9.746], [7.757, 6.68, 9.025], [10.068, 2.224, 4.553], [2.237, 10.286, 2.891], [3.899, 6.593, 10.725], [9.626, 1.858, 9.71], [0.803, 10.323, 10.649], [3.381, 9.611, 5.945], [6.16, 9.926, 3.352], [9.898, 10.456, 8.8], [4.476, 10.36, 8.585], [8.602, 9.673, 10.917], [3.338, 10.356, 0.346], [4.209, 1.459, 4.041], [7.12, 2.106, 5.466], [5.989, 10.632, 6.043], [0.603, 9.52, 5.387], [5.76, 1.138, 1.888], [2.273, 8.143, 9.155], [1.007, 3.193, 8.959], [9.03, 3.686, 2.353], [5.145, 2.161, 8.021], [8.986, 10.556, 5.206], [8.455, 8.917, 2.578], [3.839, 6.951, 2.509], [9.552, 4.552, 8.237], [1.431, 5.551, 10.206], [8.02, 1.016, 2.968], [8.841, 4.64, 5.27], [7.236, 0.157, 8.871], [5.866, 9.841, 0.451], [7.536, 6.309, 3.273], [8.101, 2.684, 7.719], [10.599, 1.348, 6.987], [5.295, 8.12, 7.595], [2.782, 2.903, 6.237], [4.986, 6.881, 5.119], [3.254, 1.97, 1.105], [2.42, 1.255, 9.663], [2.168, 6.318, 4.776], [0.391, 4.642, 3.436], [0.407, 4.243, 6.319], [1.33, 10.454, 7.826], [1.873, 2.58, 3.584], [1.498, 7.616, 1.294], [6.189, 3.068, 3.309]], "Zr": [[1.667, 0.507, 1.227], [9.526, 5.612, 3.489], [6.678, 1.27, 7.283], [8.907, 6.608, 7.474], [1.895, 4.211, 4.872], [2.103, 3.419, 10.812], [7.37, 2.766, 1.529], [3.821, 3.791, 7.737]]}}, "run_times": ["melt and quench on the learned potential PET-MAD-S 1.6 (with VASP's single points, to correct its pressure), 6 runs (97 to 102 atoms): 3,882 to 5,061 s each on 4 vCPUs (Intel Xeon).", "r²SCAN+rVV10 relaxation in VASP, 6 runs (97 to 102 atoms): 356 to 609 s each on 16 vCPUs (AMD EPYC, Intel Xeon).", "r²SCAN response to a field in VASP, 4 runs (102 atoms): 2,538 to 3,317 s each on 16 vCPUs (AMD EPYC).", "r²SCAN+rVV10 force constants in VASP, 4 runs (102 atoms): 740 to 1,702 s each on 16 vCPUs (AMD EPYC).", "r²SCAN+rVV10 elastic constants in VASP, 6 runs (97 to 102 atoms): 1,021 to 2,567 s each on 16 vCPUs (AMD EPYC, Intel Xeon).", "HSE06 levels in VASP, 4 runs (102 atoms): 275 to 439 s each on 16 vCPUs (AMD EPYC).", "r²SCAN optical spectrum in VASP, 4 runs (102 atoms): 582 to 1,305 s each on 16 vCPUs (AMD EPYC, Intel Xeon)."]}